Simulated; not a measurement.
{"formula": "Cs3(B12H12)I", "space_group": "R-3m", "property": "effective masses", "method": {"name": "r²SCAN without spin–orbit coupling or phonons, as the bare bands' conductivity masses, averaged over each edge's carriers at 300 K", "program": "The DFT code and BoltzTraP2 26.3.1", "known_error": "In our tests against HSE06 with spin–orbit coupling, r²SCAN's mean masses were 8% off for the electrons of 12 semiconductors and 13% off for the holes of nine, which were mostly too light."}, "notes": ["A carrier's mass is the harmonic mean over directions.", "The distance to the next band is the least at one k-point, among the states within 0.1 eV of the edge.", "Spin–orbit coupling on its heavy atoms can change the masses markedly.", "Coordinates of k are in the reciprocal axes of the conventional cell.", "The remaining notes are on the crystal's structure and ground state.", "The gap in r²SCAN is typically 20 to 30% too narrow, by our tests.", "With spin–orbit coupling a gap in r²SCAN is usually too narrow, so it needn't be nearer the real one than the gap without."], "structure": {"cell": {"a": 10.75, "c": 11.952}, "sites": [["Cs", "9d", 0.5, 0, 0.5], ["B", "18h", 0.0551, 0.9449, 0.3875], ["B", "18h", 0.0892, 0.9108, 0.5266], ["H", "18h", 0.0944, 0.9056, 0.3082], ["H", "18h", 0.1525, 0.8475, 0.5461], ["I", "3a", 0, 0, 0]], "relaxed_in": "r²SCAN", "starting_structure": "a calculated one from the Materials Project"}, "values": {"electron_mass_mₑ": 0.43, "electron_masses_by_direction_mₑ": {"in the ab plane": 0.4, "along c": 0.53}, "electron_density_of_states_mass_mₑ": 0.43, "effective_density_of_conduction_states_at_300_K_per_cm3": 7e+18, "conduction_bottom_at": "Γ", "distance_to_the_next_conduction_band_eV": 0.33, "hole_mass_mₑ": 1.8, "hole_masses_by_direction_mₑ": {"in the ab plane": 1.8, "along c": 2.1}, "hole_density_of_states_mass_mₑ": 11, "effective_density_of_valence_states_at_300_K_per_cm3": 9.1e+20, "valence_top_at": "zone-boundary point k = (0.5, 0, 0.5)", "distance_to_the_next_valence_band_eV": 0.0}, "ground_state": {"method": "r²SCAN", "program": "dft", "energy_above_hull_meV_per_atom": 0, "magnetic_order": "none"}, "notes_on_the_results": {"notes": ["The valence band comes within 0.02 eV of its top at Γ too."]}, "run_times": {"this_property": ["r²SCAN single point with band energies, 6 runs (28 atoms, 3×3×3 k-mesh): from 9 s (bands at 23 k-points) to 22 s (bands at 320 k-points) on 16 vCPUs (AMD EPYC), summing to 96 s.", "BoltzTraP2, band interpolation and Boltzmann transport (28 atoms, 5 bands, 646 irreducible k-points): 14 s on 4 vCPUs (AMD EPYC).", "Together these used 27 vCPU-minutes."]}}